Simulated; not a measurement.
{"formula": "BaCaRhGa", "space_group": "R3m", "property": "optical response and colour of a metal", "method": {"name": "r²SCAN+rVV10", "program": "dft", "known_error": "In our tests on 21 metals, its reflectance near 633 nm missed the measured one by 4 percentage points in the median, but by 19 to 28 in copper, TiN and AuAl₂, and in an earlier test by 38 in VN."}, "notes": ["The spectrum is that of independent particles, without local fields or spin–orbit coupling. The free electrons' damping isn't calculated, but taken as 0.1 eV. The transitions between bands are smeared by 0.1 eV, and their lifetimes, which would smooth peaks and dips, are left out.", "A reflectance is a flat surface's at normal incidence, and the colour is that of its mirror reflection in daylight. They and ε are means over polarisations. The film is free-standing and has that mean ε, and the sunlight is AM1.5G. The sphere is far smaller than the wavelength, and a value for a range is a mean over photon energy. The dip is the lowest clear local minimum from 390 to 750 nm, and its place is only rough.", "Local fields would change ε most for light polarised perpendicular to its layers.", "The lowest plasmon is taken as the first energy at which ε₁ rises through zero with an ε₂ under 2, or under 5 if that zero is sharp. The strongest peak of energy loss can lie far higher."], "structure": {"cell": {"a": 4.295, "c": 24.034}, "sites": [["Ba", "3a", 0, 0, 0], ["Ca", "3a", 0, 0, 0.1707], ["Rh", "3a", 0, 0, 0.4262], ["Ga", "3a", 0, 0, 0.7618]], "relaxed_in": "r²SCAN+rVV10", "starting_structure": "a calculated one from the Alexandria database"}, "values": {"unscreened_plasma_energy_of_free_electrons_eV": 2.77, "least_unscreened_plasma_energy_over_polarisations_eV": 2.4, "polarisation_of_plasmon_and_onset": "across c", "lowest_plasmon_eV": 5.99, "interband_onset_eV": null, "reflectance_percent": {"450 nm": 50, "550 nm": 49, "633 nm": 54, "650 nm": 53}, "permittivity_at_633_nm": {"ε1": -5.5, "ε2": 11}, "dip_in_reflectance": {"wavelength_nm": 570, "reflectance_percent": 46}, "interband_ε2": {"0.5 eV": 95, "0.75 eV": 45, "1 eV": 21, "1.25 eV": 14, "1.5 eV": 16, "2 eV": 9.4, "3 eV": 5.8, "5 eV": 2.6}, "plasmonic_quality_−ε1/ε2_at_633_nm": 0.52, "colour_CIELAB": {"L*": 76, "a*": 0, "b*": 0, "C*": 0}, "sunlight_absorbed_by_an_opaque_piece_percent": 41, "daylight_through_a_10_nm_film_percent": 40, "width_of_hyperbolic_range_eV": 0.0, "absorption_of_a_small_sphere_in_water_um2_per_um3": {"400 to 700 nm": 31, "700 to 1350 nm": 9.4}, "mean_interband_ε2_from_800_to_2500_nm": 34}, "ground_state": {"method": "r²SCAN+rVV10", "program": "dft", "energy_above_hull_meV_per_atom": 81, "magnetic_order": "none"}, "notes_on_the_results": {"notes": ["The free electrons' plasma energy is 2.77 eV (2.9 across c and 2.4 along c). The plasmon is given for light polarised across c, where the crystal conducts best. With the transitions between bands, the lowest plasmon lies at 5.99 eV, where that polarisation's ε₁ rises through zero and ε₂, with the free electrons' part, is 2.0. By axis, the lowest plasmons are: 5.99 eV across c and 4.18 eV (a zero at 0.29 eV is too damped) along c.", "Up to 8 eV, the mean ε₂ of the transitions between bands has local peaks of 5.7 at 3.6 eV and 2.9 at 7.2 eV. For light polarised across c, the ε₂ of the transitions between bands is already over 1 at 0.3 eV, the lowest energy that is looked at, so no onset is given. A clear window, in which it stays under 1 just above the plasmon, is looked for only where the plasmon lies under 5 eV.", "At 633 nm, by axis, ε is −8.3 + 12i across c and 0.26 + 7.5i along c. Depending on the polarisation, it reflects 63% across c and 37% along c, a contrast of 26 points.", "Between 0.5 and 5 eV, a small sphere of it in water absorbs with its most prominent peak at 4.04 eV, where its cross-section for each volume is 115 μm² per μm³ and ε is −2.9 + 3.3i for the polarisation that absorbs most. The sphere's plasmon needs ε₁ near −3.5 and a small ε₂.", "From 4.66 eV to 5.98 eV, ε₁ is negative for one polarisation and positive for another, and that is the widest of several such stretches. But to count as hyperbolic it has to be larger in size than ε₂ in both, and no such range is 0.05 eV wide. Within that stretch it comes nearest at 5.64 eV, where ε is −0.44 + 1.9i across c and 0.54 + 2.4i along c."]}, "run_times": {"this_property": ["r²SCAN+rVV10 single point with independent-particle optics (4 atoms, 500 k-points, 76 bands, k·p interpolation between the k-points): 44 s on 4 vCPUs (AMD EPYC)."]}}